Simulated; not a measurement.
{"formula": "Ni3Cu", "space_group": "Cmmm", "property": "relaxed structure and formation energy", "method": {"name": "r²SCAN", "program": "dft", "known_error": "On magnetic metals in our tests, it missed measured formation enthalpies by 0.08 eV per atom and volumes by 2% on average. Its competing phases and elements may have used one too. Put on one zero, their energies agreed within 0.13 meV per atom in nine of ten, but about one magnetic run in fifty ended in another state."}, "notes": ["A learned potential took the relaxation's first steps, and DFT finished it. No distortion of lower symmetry was looked for, except any that an order of spins or orbitals brings, so the crystal may be unstable against one.", "The hull is built from a list of measured and predicted phases of these elements, in the same method. Most of those were relaxed by a learned potential and then loosely by DFT, which in a few left the potential's cell as it was.", "In our tests the cohesive energies of 22 transition metals missed by 0.4 eV per atom on average, and a compound carries its elements' errors in proportion.", "The states at the Fermi level are averaged over about 0.1 eV.", "A label such as Ni1 counts that element's sites, in the structure's order.", "The formation energy is relative to ferromagnetic fcc Ni and fcc Cu.", "r²SCAN can give a metal moments that are too large, or that the real one lacks, and can choose the wrong order."], "caution": "Some of these results are doubtful; see the notes after them.", "values": {"formation_energy_eV_per_atom": 0.045, "energy_above_hull_meV_per_atom": 45, "cohesive_energy_eV_per_atom": 4.42, "band_gap_eV": 0.0, "states_at_fermi_level_per_eV_per_atom": 0.98, "unenhanced_sommerfeld_coefficient_mJ_per_K2_per_mol_of_atoms": 2.31, "density_g_per_cm3": 9.29, "volume_Å3_per_atom": 10.7, "magnetic_order": "ferromagnetic", "kind_of_order_is_decided_in_this_method": true, "net_moment_μB_per_formula_unit": 1.81, "dimensions_of_bonding": 3, "is_polar": false, "nearest_neighbours_Å": {"Cu–Cu": 2.46, "Ni–Ni": 2.46}, "neighbours": {"Ni1": "10 Ni (2 at 2.46 and 8 at 2.47 Å) and 2 Cu at 2.48 Å [cuboctahedron]", "Ni2": "8 Ni (2 at 2.46, 4 at 2.47 and 2 at 2.48 Å) and 4 Cu at 2.47 Å [cuboctahedron]", "Cu": "2 Cu at 2.46 Å and 10 Ni (8 at 2.47 and 2 at 2.48 Å) [cuboctahedron]"}, "lowest_mixture_of_other_formulas": [{"formula": "Ni", "share_of_atoms": 0.75}, {"formula": "Cu", "share_of_atoms": 0.25}], "energy_above_that_mixture_meV_per_atom": 45}, "structure": {"cell": {"a": 4.96, "b": 7.008, "c": 2.463}, "sites": [["Ni", "2a", 0, 0, 0], ["Ni", "4f", 0.25, 0.25, 0.5], ["Cu", "2b", 0.5, 0, 0]], "relaxed_in": "r²SCAN", "before_relaxation": {"source": "a calculated one from the Alexandria database", "space_group": "Cmmm", "cell": {"a": 5.016, "b": 7.089, "c": 2.492}, "sites": [["Ni", "2a", 0, 0, 0], ["Ni", "4f", 0.25, 0.25, 0.5], ["Cu", "2b", 0.5, 0, 0]]}}, "notes_on_the_results": {"notes": ["Another structure of this formula, one from Alexandria in space group R-3m, lies 19 meV per atom below the crystal. That structure has a formation energy of 0.026 eV per atom and 10.7 Å³ per atom, and is listed with 4 atoms in its primitive cell. On its own mesh of k-points, that structure's gap is zero in r²SCAN."]}, "run_times": {"relaxation_and_ground_state": ["The learned potential PET-OMat, first guess at the structure, which DFT may not use (4 atoms): 9 s on 4 vCPUs (AMD EPYC).", "r²SCAN single point, 4 runs (4 atoms): from 9 s (224 k-points, spin-polarised) to 14 s (960 k-points, spin-polarised, light settings) on 4 vCPUs (AMD EPYC), summing to 45 s.", "r²SCAN relaxation, 4 runs (spin-polarised): from 10 s (4 atoms, 864 k-points, 5 steps) to 44 s (8 atoms, 432 k-points, 7 steps) on 16 vCPUs (AMD EPYC), summing to 99 s.", "r²SCAN single point, 6 runs (spin-polarised, light settings): from 48 s (4 atoms, 1,024 k-points) to 87 s (8 atoms, 512 k-points) on 4 vCPUs (AMD EPYC), summing to 7.0 min.", "r²SCAN single point, 4 runs (8 atoms, spin-polarised): from 17 s (8×8×8 k-mesh, light settings) to 48 s (1,000 k-points) on 16 vCPUs (AMD EPYC), summing to 2.0 min.", "r²SCAN relaxation, 2 runs (8 atoms, spin-polarised): 94 s (486 k-points, 6 steps) and 1.9 min (1,000 k-points, 5 steps) on 16 vCPUs (AMD EPYC).", "r²SCAN single point with band energies (4 atoms, 5,040 k-points, bands at 708 k-points, spin-polarised): 28 s on 16 vCPUs (AMD EPYC).", "Together these used 2.5 vCPU-hours."]}}